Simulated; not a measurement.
{"formula": "BaTiO3", "space_group": "C222_1", "property": "point defect", "of": {"defect": "interstitial O"}, "method": {"name": "DD-RSH-CAM supercell at one k-point, with the atoms held where r²SCAN left them after a search in PBEsol, and corrected for its size", "program": "VASP 6.6.1, with our DFT code for the band gap and the permittivities, and pydefect 0.10.1 for the correction"}, "notes": ["VASP then ran DD-RSH-CAM on three of the defect's structures and on the perfect cell, with the atoms held. Those are the states that were stable in r²SCAN or might become so, and the hybrid hasn't tested any other charge. The valence-band top is the perfect cell's highest level, moved by r²SCAN's step from its k-point to the true top, and the gap of 4.6 eV is DD-RSH-CAM's by our DFT code. DD-RSH-CAM's share of exact exchange falls from 100% at short range to 19% at long range, which is the inverse of the crystal's electronic permittivity, and is half way between at 0.3 Å. Where a band edge is made of d levels whose shell isn't full, DD-RSH-CAM's gap can be far too wide: by 1 to 3 eV in the monoxides from MnO to NiO (Liu et al., 2020, J. Phys.: Condens. Matter 32, 015502). In our tests it is 0.7 eV too wide in TiO₂, whose shell is empty, and in LiCoO₂, whose cobalt has no moment, it is 6.5 eV where HSE06 gives 4.2.", "Only its likeliest places were calculated, so a lower one may have been missed. Only the nearest neighbours are listed, so longer bonds may be left out.", "The remaining notes are on the crystal's structure and ground state.", "The crystal lies 6 meV per atom above another structure of this formula, a measured one (COD 9016624) in space group R3m.", "A real form can lie above another if it is made at high pressure or temperature. DFT can also misrank two forms, as r²SCAN puts rutile above anatase, and hcp Co above bcc.", "The gap in r²SCAN is typically 20 to 30% too narrow, by our tests."], "caution": "Some of these results are doubtful; see the notes after them.", "values": {"host_band_gap_eV": 4.65, "stable_charges": [0, -2], "further_charges_may_be_stable": true, "transition_levels": [{"charges": "0/-2", "above_valence_band_eV": 3.2, "below_conduction_band_eV": 1.44}]}, "structure": {"cell": {"a": 5.764, "b": 9.914, "c": 13.987}, "sites": [["Ba", "4b", 0, 0.0009, 0.25], ["Ba", "8c", 0.0146, 0.3343, 0.0966], ["Ti", "4a", 0.0271, 0, 0], ["Ti", "8c", 0.0237, 0.3314, 0.8461], ["O", "4b", 0, 0.5208, 0.25], ["O", "8c", 0.0004, 0.1644, 0.9196], ["O", "8c", 0.2244, 0.2557, 0.7532], ["O", "8c", 0.2473, 0.0822, 0.0806], ["O", "8c", 0.2489, 0.0844, 0.4191]], "relaxed_in": "r²SCAN", "starting_structure": "a calculated one from the Materials Project"}, "ground_state": {"method": "r²SCAN", "program": "our DFT code", "energy_above_hull_meV_per_atom": 6, "magnetic_order": "none"}, "notes_on_the_results": {"notes": ["Charges from 0 to −2 were calculated, in a supercell of 90 atoms whose images lie 9.9 Å apart. There, at one mean-value k-point, away from Γ, VASP relaxed nine defect structures with PBEsol, and then, with r²SCAN, the best at each charge that the defect held. A relaxation stops, often at its first step in the second functional, once it is predicted to gain under 4 meV more in the first or 8 meV in the second, and that gain is counted. One that runs out of steps may have up to 50 meV left. The size correction (after Kumagai and Oba) uses a static permittivity taken as 29 to over 200 by axis. In our DFT code's perturbation theory with r²SCAN a polar vibration is too near zero in frequency to fix the permittivity, and that vibration is taken as real and very soft.", "As the Fermi level rises through the gap, the defect's charge goes from 0 to −2. (0/−2) lies 3.20 eV above the valence-band top and 1.44 eV below the conduction-band bottom. It takes more than one electron at once (negative U), and there the charge −1 lies 0.67 eV higher. No positive state was found to be stable in the gap.", "Counting from the valence-band top, the study from r²SCAN's energies, in HSE06's gap of 3.6 eV, has (0/−2) at 2.27 eV. That puts (0/−2) 1.33 eV below HSE06's conduction-band bottom.", "At a charge of −2, it has 2 Ti at 1.92 to 1.97 Å, 1 O at 2.17 Å and 2 Ba at 2.52 Å, and one O atom has moved 1.0 Å away from it. At a charge of 0, it has 1 O at 1.47 Å.", "At a charge of 0, DD-RSH-CAM leaves a force of 1.6 eV/Å, net of any in the perfect cell, on an atom, so that state might gain up to some tenths of an eV by relaxing.", "No run was made at a positive charge, since the search stops where PBEsol shows no level of the defect's own for more holes, so such a state isn't ruled out."], "on_the_method": {"known_error": "This sort of defect wasn't checked systematically, but donors' levels deeper than 0.1 eV were 0.4 eV from measured ones on average, and anion vacancies' 0.2 eV."}}, "run_times": {"this_property": ["Our DFT code, r²SCAN DFPT permittivity and Born charges with their ground state (30 atoms, 48 k-points, further k-points of its own for the field's response): 50 s on 16 vCPUs (AMD EPYC).", "Our DFT code, RPA@r²SCAN dielectric matrix at one q-point with its ground state (30 atoms, 3 k-points, 1,667 empty bands, 150 eV screening cutoff): 82 s on 16 vCPUs (AMD EPYC).", "Our DFT code, DD-RSH-CAM single point (30 atoms, 32 k-points): 3.5 min on 16 vCPUs (AMD EPYC).", "Our DFT code, r²SCAN single point (30 atoms, 24 k-points): 22 s on 4 vCPUs (AMD EPYC).", "Our DFT code, HSE06 single point (30 atoms, 32 k-points): 3.1 min on 16 vCPUs (AMD EPYC).", "Our DFT code, r²SCAN single point with band energies (30 atoms, 75 k-points, bands at 4 k-points): 14 s on 16 vCPUs (AMD EPYC).", "Our DFT code, r²SCAN DFPT Γ-point phonons, permittivity and Born charges with their ground state (30 atoms, 48 k-points, further k-points of its own for the field's response): 2.5 min on 16 vCPUs (AMD EPYC).", "Our DFT code, r²SCAN DFPT Γ-point phonons with their ground state (30 atoms, 192 k-points): 8.7 min on 16 vCPUs (AMD EPYC).", "pydefect, finite-size charge corrections, 16 runs: 2 to 12 s each on 4 vCPUs (Intel Xeon), summing to 80 s.", "Its runs, timed or not, include those on the perfect crystal, and the semilocal search for the defect's structures."]}}